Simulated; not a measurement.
{"material": "amorphous Zn₆₁In₃₉ oxide", "family": "amorphous oxide semiconductors", "design": {"base": "Zn", "second": "In", "second_percent": 39, "third": null, "third_percent": 0, "fourth": null, "fourth_percent": 0}, "nominal_atomic_percent": {"In": 17.77, "O": 54.44, "Zn": 27.79}, "method": "One cell of this glass, which learned potentials quenched from the melt and DFT then relaxed. One cell's values scatter about the glass's. Springs kept the hot anions from pairing. So fast a quench leaves more disorder than a real glass has, and the composition may really crystallise or unmix. VASP then calculated the cells in r²SCAN+rVV10 at one k-point, without spin. A cell counts as relaxed if no force is over 0.15 eV/Å. A learned potential proposes how the ions follow a strain or a field, and directions in which it slides are pinned. That can leave one cell's modulus a fifth too high. The moduli are Voigt's averages, an upper bound. Neighbours are counted within 1.32 times the cation's usual distance to its three nearest anions, and their means are over the cations. The mean bond length averages each kind of bond's median. The formation energy is from the elements' crystals and molecules, whose runs had their own cutoff and k-meshes, with no correction. The electrons' responses are plain r²SCAN's. ε∞ is from our DFT code, by perturbation theory on a 3×3×3 mesh, with the cells as VASP had relaxed them. The ions' part of κ is VASP's, with Born charges from a finite field at one k-point. The spectrum is VASP's, of independent electrons on a 3×3×3 mesh, with the empty bands raised by HSE06's shift. Tauc's line is fitted where α is 30,000 to 200,000 per cm, and no gap is given where it ends well below the cells' lowest transitions. The index is at 633 nm, from our DFT code's ε∞, with that spectrum's dispersion.", "check_against_measurements": {"summary": "Against measurements on dense films and bulk glasses of oxides and oxynitrides, this method's mean error, and its root-mean-square error in a change, were: density 1% low and 5% (45 cases); Young's modulus 18% low and 21% (29 cases); index 1% high and 3% (34 cases); dielectric constant κ 3% low and 37% (76 cases); Tauc gap 13% low and 23% (31 cases, and 1 with no value). Over amorphous materials of all sorts, they were 1% high and 2% for 50 bond lengths, and 1% high and 13% for 53 coordination numbers. No formation energy or thermal conductivity was compared. Those cases had ε∞ from VASP's finite field at one k-point, so the index and κ with our DFT code's ε∞ haven't been compared with measurements.", "properties": {"density": {"bar": "met", "least_change_taken_as_resolved": "12%"}, "Young's modulus": {"bar": "missed, with an error in a change of 21% (23% among films), against a bar of 11% and 64% for predicting no change", "least_change_taken_as_resolved": "26%"}, "refractive index": {"bar": "missed, with an error in a change of 4.1% among films, against a bar of 3.5% and 19% for predicting no change", "least_change_taken_as_resolved": "7%"}, "dielectric constant κ": {"bar": "missed, with an error in a change of 37% (45% among films), against a bar of 15% and 90% for predicting no change", "least_change_taken_as_resolved": "57%"}, "mean bond length": {"bar": "missed, with an error in a change of 2.7% among films, against a bar of 2% and 22% for predicting no change", "least_change_taken_as_resolved": "4%"}, "mean coordination number": {"bar": "missed, with an error in a change of 13% (15% among films), against a bar of 10% and 69% for predicting no change", "least_change_taken_as_resolved": "17%"}}}, "atoms_in_the_cell": {"In": 18, "O": 55, "Zn": 28}, "density_g_per_cm3": 6.44, "youngs_modulus_gpa": 108.889, "mean_coordination": 4.783, "mean_bond_length_angstrom": 2.076, "formation_energy_ev_per_atom": -1.654, "static_dielectric_constant": 14.371, "refractive_index": 2.285, "bulk_modulus_gpa": 129.936, "shear_modulus_gpa": 40.023, "electronic_dielectric_constant": 4.71, "hse06_gap_between_levels_at_gamma_ev": 1.869, "failures": [], "structure_from_the_learned_potential": {"cubic_cell_side_angstrom": 10.745, "positions_angstrom": {"In": [[1.141, 10.256, 4.137], [4.057, 5.094, 5.656], [9.909, 7.723, 6.332], [1.364, 7.425, 2.176], [4.148, 5.73, 10.46], [6.566, 3.317, 4.477], [9.303, 4.692, 2.19], [6.506, 6.195, 1.849], [9.114, 8.997, 9.204], [4.709, 0.764, 6.127], [6.734, 9.202, 6.435], [4.812, 2.647, 0.908], [1.616, 5.456, 7.703], [1.43, 8.127, 9.896], [6.997, 5.875, 7.768], [4.526, 3.142, 8.434], [2.371, 0.447, 0.906], [1.669, 2.239, 6.856]], "O": [[4.404, 3.631, 4.142], [1.221, 1.727, 10.507], [5.755, 2.606, 6.677], [8.695, 9.319, 7.146], [8.042, 7.621, 1.686], [6.037, 2.328, 9.89], [7.322, 9.745, 10.207], [8.537, 3.153, 5.543], [10.505, 9.978, 10.363], [0.127, 8.115, 8.242], [0.065, 7.249, 0.463], [10.681, 8.847, 2.946], [5.569, 4.971, 9.046], [5.111, 4.727, 1.369], [7.547, 5.029, 3.413], [10.469, 6.08, 3.236], [9.101, 2.089, 10.637], [6.422, 2.267, 2.309], [7.949, 5.074, 0.591], [2.623, 8.628, 3.596], [8.42, 10.678, 2.178], [2.39, 8.975, 0.814], [2.635, 5.894, 1.424], [0.863, 8.846, 5.721], [5.764, 10.583, 7.838], [2.666, 0.873, 5.209], [0.291, 5.88, 6.157], [3.63, 1.568, 2.329], [4.284, 0.194, 0.042], [6.421, 0.771, 4.686], [8.426, 6.291, 6.26], [5.263, 7.448, 0.272], [3.409, 3.638, 10.299], [4.761, 9.289, 5.641], [1.066, 3.064, 4.82], [8.094, 7.141, 9.278], [2.258, 6.153, 9.515], [5.478, 9.602, 2.374], [7.881, 8.512, 4.625], [2.854, 9.164, 8.489], [6.075, 5.21, 5.927], [3.433, 1.408, 7.826], [0.495, 0.652, 7.616], [2.554, 5.748, 4.236], [10.67, 4.27, 0.477], [0.855, 0.636, 2.356], [3.098, 6.727, 6.684], [8.251, 4.165, 8.35], [9.863, 0.391, 4.852], [0.271, 3.733, 7.901], [5.894, 7.729, 7.748], [9.549, 2.71, 2.645], [3.005, 3.963, 7.094], [8.54, 1.163, 8.173], [5.31, 6.748, 3.558]], "Zn": [[7.614, 2.562, 7.233], [2.202, 7.5, 5.136], [9.079, 6.634, 0.124], [7.147, 3.917, 10.038], [10.2, 10.11, 1.535], [1.734, 4.598, 0.189], [6.363, 8.144, 9.592], [5.414, 0.692, 2.967], [9.176, 7.718, 3.278], [8.1, 1.765, 1.525], [0.8, 4.969, 4.467], [4.342, 9.09, 0.861], [3.886, 5.312, 2.847], [9.85, 3.619, 9.522], [9.484, 0.383, 6.716], [4.595, 8.541, 3.806], [7.048, 6.457, 4.737], [10.425, 1.014, 9.463], [4.031, 10.682, 8.938], [2.825, 2.386, 3.93], [4.077, 8.246, 7.277], [8.115, 10.512, 4.093], [6.95, 0.68, 9.246], [0.052, 2.284, 1.186], [9.993, 2.298, 4.464], [9.512, 4.555, 6.62], [1.305, 9.666, 7.44], [7.201, 9.383, 1.418]]}}, "structure_relaxed_by_dft": {"cubic_cell_side_angstrom": 10.719, "positions_angstrom": {"In": [[1.156, 10.239, 4.122], [4.028, 5.104, 5.652], [9.85, 7.722, 6.281], [1.389, 7.403, 2.178], [4.136, 5.707, 10.439], [6.55, 3.459, 4.468], [9.292, 4.694, 2.16], [6.49, 6.207, 1.826], [9.076, 8.984, 9.147], [4.653, 0.744, 6.133], [6.688, 9.29, 6.339], [4.81, 2.611, 0.958], [1.584, 5.463, 7.691], [1.413, 8.117, 9.871], [6.977, 5.882, 7.745], [4.495, 3.134, 8.425], [2.375, 0.451, 0.916], [1.65, 2.243, 6.847]], "O": [[4.382, 3.652, 4.12], [1.223, 1.719, 10.479], [5.71, 2.593, 6.595], [8.644, 9.319, 7.105], [8.034, 7.612, 1.649], [6.006, 2.331, 9.899], [7.305, 9.732, 10.168], [8.49, 3.148, 5.509], [10.488, 9.94, 10.31], [0.113, 8.08, 8.206], [0.08, 7.224, 0.475], [10.676, 8.842, 2.92], [5.527, 4.968, 8.993], [5.136, 4.693, 1.354], [7.561, 5.077, 3.395], [10.477, 6.063, 3.202], [9.045, 2.082, 10.623], [6.419, 2.247, 2.456], [7.924, 5.071, 0.582], [2.61, 8.625, 3.578], [8.416, 10.651, 2.151], [2.386, 8.966, 0.814], [2.642, 5.869, 1.413], [0.844, 8.838, 5.699], [5.725, 10.582, 7.838], [2.644, 0.87, 5.216], [0.299, 5.889, 6.121], [3.649, 1.528, 2.367], [4.297, 0.213, 0.068], [6.493, 0.413, 4.832], [8.42, 6.241, 6.264], [5.255, 7.434, 0.255], [3.402, 3.608, 10.297], [4.653, 9.245, 5.656], [1.066, 3.059, 4.809], [8.073, 7.126, 9.244], [2.249, 6.138, 9.497], [5.481, 9.56, 2.379], [7.971, 8.401, 4.629], [2.836, 9.143, 8.5], [6.053, 5.221, 5.884], [3.402, 1.412, 7.829], [0.492, 0.654, 7.602], [2.547, 5.765, 4.22], [10.633, 4.255, 0.462], [0.851, 0.66, 2.351], [3.079, 6.713, 6.69], [8.196, 4.146, 8.324], [9.89, 0.389, 4.838], [0.248, 3.725, 7.87], [5.92, 7.749, 7.681], [9.526, 2.724, 2.645], [2.98, 3.962, 7.086], [8.516, 1.173, 8.153], [5.297, 6.737, 3.531]], "Zn": [[7.565, 2.547, 7.198], [2.192, 7.502, 5.141], [9.074, 6.617, 0.093], [7.114, 3.917, 10.018], [10.194, 10.083, 1.499], [1.727, 4.561, 0.175], [6.333, 8.148, 9.536], [5.471, 0.635, 3.075], [9.198, 7.67, 3.214], [8.075, 1.774, 1.56], [0.805, 4.958, 4.452], [4.336, 9.068, 0.87], [3.882, 5.284, 2.836], [9.794, 3.601, 9.487], [9.462, 0.394, 6.693], [4.565, 8.517, 3.81], [7.055, 6.507, 4.728], [10.391, 1.015, 9.439], [4.016, 10.658, 8.94], [2.814, 2.384, 3.924], [4.071, 8.215, 7.298], [8.212, 10.396, 4.056], [6.926, 0.701, 9.239], [0.046, 2.269, 1.186], [9.959, 2.295, 4.454], [9.486, 4.546, 6.595], [1.304, 9.642, 7.415], [7.186, 9.366, 1.391]]}}, "run_times": ["r²SCAN response to a field in our DFT code, 4 runs (101 atoms): 30 to 37 s each on one H100."]}